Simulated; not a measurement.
{"formula": "C4H6FN3Zn", "space_group": "I-42d", "property": "orbital make-up of the electronic states", "method": {"name": "r²SCAN+rVV10, with Löwdin's projections of the states", "program": "our DFT code", "known_error": "In our tests on 61 crystals, our DFT code and VASP agreed within 0.05 eV on a centre and 1 point on a share nine times in ten, but another choice of orbitals often changes a share by 10 to 60% of itself, and typically moves a centre by 0.1 eV, or by 0.3 for an early metal's d and 0.7 for a metal's p."}, "notes": ["Our DFT code projects the states on free atoms' orbitals, made orthogonal by Löwdin's method, and our own script averages over energy, so counts and shares are approximate.", "A shell's centre is the mean energy of the middle 80% of its filled states, over all its element's atoms, and its marks are the means around their 10% and 90% points. Its count includes its share of the bonds, so a formally empty shell has one too.", "What a shell has below the lowest energy that is counted, as in the 2s bands of N, O and F, is left out, so its count can be short.", "In our tests against measurement (in arXiv:1505.05245 and arXiv:2007.11150), r²SCAN put the d states of Zn and Cd 1.6 to 3.2 eV too high.", "Energies are from the valence-band top, and states are counted down to −12 eV, or −17 for Zn 3d. A shell may have gaps between its marks, so its centre is a mean and needn't be a level. Weight in a distant band can pull a mark far out, and the centre too.", "The shares of the highest filled and the lowest empty state are means over any states that are degenerate with them. Those within 0.3 eV can differ, since a flatter band nearby can outweigh that state.", "The rest of the states lies in shells that aren't named, such as most elements' outer s, or in no orbital, as between the atoms. Most metals' empty p shells aren't projected on, so their neighbours' counts and shares take in part of that weight.", "The remaining notes are on the crystal's structure and ground state.", "The gap in r²SCAN+rVV10 is typically 20 to 30% too narrow, by our tests."], "structure": {"cell": {"a": 13.33, "c": 6.452}, "sites": [["Zn", "8d", 0.1924, 0.25, 0.125], ["C", "16e", 0.0103, 0.1543, 0.7933], ["C", "16e", 0.0215, 0.7113, 0.2704], ["N", "8d", 0.0411, 0.25, 0.125], ["N", "16e", 0.1165, 0.7259, 0.2186], ["H", "16e", 0.0265, 0.0764, 0.8344], ["H", "16e", 0.0493, 0.6559, 0.5722], ["H", "16e", 0.0789, 0.1849, 0.7275], ["F", "8d", 0.6849, 0.25, 0.125]], "relaxed_in": "r²SCAN+rVV10", "starting_structure": "a measured one from the Crystallography Open Database"}, "values": {"filled_shells": {"Zn 3d": {"electrons_per_atom": 10.0, "centre_eV": -3.89, "lower_mark_eV": -5.0, "upper_mark_eV": -1.6}, "C 2p": {"electrons_per_atom": 2.7, "centre_eV": -4.52, "lower_mark_eV": -7.7, "upper_mark_eV": -1.5}, "N 2p": {"electrons_per_atom": 3.6, "centre_eV": -3.91, "lower_mark_eV": -9.2, "upper_mark_eV": -0.5}, "H 1s": {"electrons_per_atom": 0.6, "centre_eV": -4.44, "lower_mark_eV": -7.3, "upper_mark_eV": -2.7}, "F 2p": {"electrons_per_atom": 5.8, "centre_eV": -2.76, "lower_mark_eV": -5.2, "upper_mark_eV": -1.1}}, "shares_within_0.3_eV_of_the_valence_band_top_percent": {"N 2p": 41, "C 2p": 31, "Zn 3d": 10, "F 2p": 8, "H 1s": 5, "the rest": 5}, "shares_within_0.3_eV_of_the_conduction_band_bottom_percent": {"N 2p": 38, "C 2p": 35, "H 1s": 12, "the rest": 15}, "shares_of_the_highest_filled_state_percent": {"N 2p": 35, "Zn 3d": 24, "F 2p": 21, "C 2p": 5, "H 1s": 1, "the rest": 14}, "shares_of_the_lowest_empty_state_percent": {"N 2p": 40, "C 2p": 36, "H 1s": 10, "the rest": 14}}, "ground_state": {"method": "r²SCAN+rVV10", "program": "our DFT code", "energy_above_hull_meV_per_atom": 109, "magnetic_order": "none"}, "run_times": {"this_property": ["Our DFT code, r²SCAN+rVV10 single point with density of states (60 atoms, 5×5×5 k-mesh, 10×10×10 k-mesh for the density of states): 3.9 min on 16 vCPUs (AMD EPYC)."]}}